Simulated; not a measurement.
{"formula": "YAuSi", "space_group": "P6_3/mmc", "property": "Mössbauer parameters", "of": {"nucleus": "197Au"}, "method": {"name": "r²SCAN", "program": "dft", "known_error": "Those of linear gold(I) were 11 to 38% too small, and those of square-planar gold(III) up to 1.9 mm/s off, most of all where the measured one is near zero."}, "notes": ["Spin–orbit coupling is left out, which can move the gradients at and beside Au. In our tests it moved some heavy elements' by next to nothing, and Bi's in Bi₂Se₃ by over half.", "The line was fitted to shifts from −1.47 to +2.45 mm/s, so one outside that range may be further off.", "The remaining notes are on the crystal's structure and ground state.", "A measured crystal that otherwise matches it is reported with a distortion to a lower symmetry, which the calculated one lacks."], "values": {"sites": {"Au": {"isomer_shift_mm_per_s": null, "quadrupole_splitting_mm_per_s": 3.73, "Vzz_1e21_V_per_m2": 35.2, "asymmetry": 0, "Vzz_axis": "along c"}}}, "structure": {"cell": {"a": 4.248, "c": 7.941}, "sites": [["Y", "2a", 0, 0, 0], ["Au", "2c", "1/3", "2/3", 0.25], ["Si", "2d", "1/3", "2/3", 0.75]], "relaxed_in": "r²SCAN", "starting_structure": "a calculated one from the Open Quantum Materials Database"}, "ground_state": {"method": "r²SCAN", "program": "dft", "energy_above_hull_meV_per_atom": 0, "magnetic_order": "none"}, "notes_on_the_results": {"notes": ["The parameters are for atoms at rest. Velocities are for the γ ray of 77.3 keV. The splitting has the sign of eQVzz, for the ground level's tabulated quadrupole moment Q of +547 mb (Stone, IAEA, INDC(NDS)-0833, 2021).", "At Au the isomer shift comes out as +4.64 mm/s.", "By Löwdin's projections in the DFT code, Au's d orbitals hold 9.52 electrons, and dxy + dx²−y² − (dxz + dyz)/2 − dz² is −0.09, with z along the axis of Vzz. These counts move charge from anions to cations, so they compare only between sites with like neighbours, and to about 0.03 electron. A positive imbalance makes Vzz more positive, but uneven p orbitals, which aren't counted, often outweigh it.", "The isomer shift is against a source in Pt, from the density at the nucleus by a straight line that is fitted to the measured shifts of 12 sites. It misses those by nearly a fifth of their range, so the shift isn't given as a value."]}, "run_times": {"this_property": ["r²SCAN single point with electric field gradients (6 atoms, 3,971 k-points): 20 s on 4 vCPUs (Intel Xeon).", "r²SCAN single point with electric field gradients on a coarser k-mesh as a check (6 atoms, 1,800 k-points): 10 s on 4 vCPUs (AMD EPYC).", "r²SCAN single point (6 atoms, 1,008 k-points): 11 s on 4 vCPUs (AMD EPYC).", "Together these used 2.7 vCPU-minutes."]}}